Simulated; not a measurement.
{"formula": "SrAl2Cl8", "space_group": "P2/c", "property": "relaxed structure and formation energy", "method": {"name": "r²SCAN+rVV10", "program": "dft", "known_error": "On layered crystals in our tests, it missed measured formation enthalpies by 0.08 eV per atom and volumes by 1.9% on average. Its competing phases and elements may have used any of our builds. Put on one zero, their energies agreed within 0.13 meV per atom in nine of ten, but about one magnetic run in fifty ended in another state."}, "notes": ["DFT took every step of the relaxation. No distortion of lower symmetry was looked for, except any that an order of spins or orbitals brings, so the crystal may be unstable against one.", "The hull is built from a list of measured and predicted phases of these elements, in the same method. Most of those were relaxed by a learned potential and then loosely by DFT, which in a few left the potential's cell as it was.", "A label such as Cl1 counts that element's sites, in the structure's order.", "The formation energy is relative to fcc Sr (ferromagnetic in r²SCAN+rVV10, unlike the real metal; the moments lower that metal by about 8 meV per Sr atom), fcc Al and Cl₂ molecules.", "The gap of a halide in r²SCAN+rVV10 is typically 25 to 35% too narrow, by our tests."], "caution": "Some of these results are doubtful; see the notes after them.", "values": {"formation_energy_eV_per_atom": -2.161, "energy_above_hull_meV_per_atom": 0, "cohesive_energy_eV_per_atom": 3.97, "band_gap_eV": 5.97, "gap_is_direct": true, "least_direct_gap_eV": 5.97, "density_g_per_cm3": 2.36, "volume_Å3_per_atom": 27.21, "magnetic_order": "none", "dimensions_of_bonding": 2, "is_polar": false, "nearest_neighbours_Å": {"Al–Cl": 2.15, "Sr–Cl": 3.0}, "neighbours": {"Sr": "8 Cl at 3.00 to 3.05 Å [SrCl₈ triangular dodecahedron]", "Al": "4 Cl at 2.15 Å [AlCl₄ tetrahedron, angles 104 to 113°]", "Cl1": "1 Al at 2.15 Å and 1 Sr at 3.05 Å", "Cl2": "1 Al at 2.15 Å and 1 Sr at 3.02 Å", "Cl3": "1 Al at 2.15 Å and 1 Sr at 3.00 Å", "Cl4": "1 Al at 2.15 Å and 1 Sr at 3.03 Å"}, "shortest_distances_of_other_pairs_Å": {"Sr–Al": 3.81}, "lowest_mixture_of_other_formulas": [{"formula": "AlCl3", "space_group": "C2/m", "share_of_atoms": 0.727, "formation_energy_eV_per_atom": -1.856, "structure_is_from": "the Materials Project"}, {"formula": "SrCl2", "space_group": "Pnma", "share_of_atoms": 0.273, "formation_energy_eV_per_atom": -2.932, "structure_is_by_analogy": true}], "energy_above_that_mixture_meV_per_atom": -12}, "structure": {"cell": {"a": 6.709, "b": 6.959, "c": 12.832, "beta": 92.23}, "sites": [["Sr", "2e", 0, 0.1703, 0.25], ["Al", "4g", 0.182, 0.2564, 0.9139], ["Cl", "4g", 0.1222, 0.171, 0.6175], ["Cl", "4g", 0.2654, 0.4935, 0.3279], ["Cl", "4g", 0.235, 0.3273, 0.0754], ["Cl", "4g", 0.3521, 0.0107, 0.8676]], "relaxed_in": "r²SCAN+rVV10", "before_relaxation": {"source": "a calculated one from the Materials Project", "space_group": "P2/c", "cell": {"a": 7.297, "b": 7.021, "c": 12.688, "beta": 94.45}, "sites": [["Sr", "2e", 0, 0.1585, 0.25], ["Al", "4g", 0.1824, 0.2624, 0.9218], ["Cl", "4g", 0.0997, 0.1825, 0.6123], ["Cl", "4g", 0.245, 0.4756, 0.3453], ["Cl", "4g", 0.2456, 0.3049, 0.0881], ["Cl", "4g", 0.3371, 0.03, 0.8636]]}}, "notes_on_the_results": {"notes": ["Through its 8 Cl, Sr shares edges with 2 Al, and corners with 4 Al. Through its 4 Cl, Al shares an edge with 1 Sr, and corners with 2 Sr.", "The strongest bonds, judged by their lengths, form layers, and the shortest contact between those is Cl–Cl at 3.68 Å.", "Started from a learned potential's guess instead, DFT relaxes the crystal into another form, which isn't clearly lower.", "The SrCl₂ in the mixture lies 9 meV per atom below a measured form, which is in space group Fm-3m (COD 1541509).", "Another structure of this formula, one from the Materials Project in space group I4_1/acd, lies 12 meV per atom above the crystal.", "No moments survive from a start with parallel spins.", "The band gap is direct, at Γ."]}, "run_times": {"relaxation_and_ground_state": ["r²SCAN+rVV10 single point, 2 runs (22 atoms, 18 k-points, spin-polarised): 9 to 11 s each on 16 vCPUs (AMD EPYC).", "r²SCAN+rVV10 relaxation, 6 runs (22 atoms): from 6 s (12 k-points, 2 steps) to 21 s (72 k-points, 2 steps) on 16 vCPUs (AMD EPYC), summing to 91 s.", "r²SCAN+rVV10 single point with band energies, 2 runs (22 atoms, 18 k-points): 7 s (bands at 5 k-points) and 19 s (bands at 66 k-points) on 16 vCPUs (AMD EPYC).", "Together these used 37 vCPU-minutes."]}}